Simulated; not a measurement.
{"formula": "PdGaRhO6", "space_group": "P4_2nm", "property": "altermagnetism and spin splitting", "method": {"name": "r²SCAN", "program": "dft", "known_error": "Its classing of a given order agreed with a second analysis for all 137 antiferromagnets in our tests, so it is as sure as the calculated order and structure."}, "notes": ["The remaining notes are on the crystal's structure and ground state.", "r²SCAN can choose the wrong magnetic order, or give one to a crystal that really has none."], "caution": "The crystal's structure or ground state is in some doubt; see the notes after the results.", "values": {"is_altermagnet": false, "largest_spin_moment_within_a_sphere_μB": 0.71, "best_other_order_less_best_altermagnet_meV_per_magnetic_atom": -7.2}, "structure": {"cell": {"a": 4.506, "c": 9.163}, "sites": [["Pd", "2a", 0, 0, 0], ["Ga", "2a", 0, 0, 0.332], ["Rh", "2a", 0, 0, 0.6645], ["O", "4c", 0.1904, 0.1904, 0.4981], ["O", "4c", 0.1927, 0.1927, 0.8302], ["O", "4c", 0.1961, 0.1961, 0.1688]], "relaxed_in": "r²SCAN", "starting_structure": "a calculated one from the Alexandria database"}, "ground_state": {"method": "r²SCAN", "program": "dft", "energy_above_hull_meV_per_atom": 48, "magnetic_order": "antiferromagnetic"}, "notes_on_the_results": {"notes": ["In the calculated order, spins are opposed in all of the Rh–Rh pairs at 4.51 Å and in half at 5.58 Å. The real crystal's pattern can be another.", "It isn't an altermagnet, since a translation takes one spin's atoms to the other's, which makes the two spins' bands the same at every k-point. Of the orders that were searched, the best altermagnet lies 7.2 meV per Rh higher. That compares the best order of each sort on the structure and k-points of the search's rougher runs, and so leaves out what each gains by relaxing.", "The remaining notes are on the crystal's structure and ground state.", "Without a U, the gap in r²SCAN of a compound with moments on an open d shell can be several times too narrow.", "The ground state leaves out spin–orbit coupling, which is strong on Rh, and can change or remove the moments, and with them the order and any gap."]}}